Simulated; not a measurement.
{"formula": "Fe2RhPd3", "space_group": "Cmmm", "property": "optical response and colour of a metal", "method": {"name": "r²SCAN", "program": "dft", "known_error": "In our tests on 21 metals, its reflectance near 633 nm missed the measured one by 4 percentage points in the median, but by 19 to 28 in copper, TiN and AuAl₂, and in an earlier test by 38 in VN."}, "notes": ["The spectrum is that of independent particles, without local fields or spin–orbit coupling. The free electrons' damping isn't calculated, but taken as 0.1 eV. The transitions between bands are smeared by 0.1 eV, and their lifetimes, which would smooth peaks and dips, are left out.", "A reflectance is a flat surface's at normal incidence, and the colour is that of its mirror reflection in daylight. They and ε are means over polarisations. The film is free-standing and has that mean ε, and the sunlight is AM1.5G. The sphere is far smaller than the wavelength, and a value for a range is a mean over photon energy.", "These are the figures of the magnetic order that is given, and can change much with that order. The plasma energy and colour can be far off if the moments are false.", "The lowest plasmon is taken as the first energy at which ε₁ rises through zero with an ε₂ under 2, or under 5 if that zero is sharp.", "The remaining notes are on the crystal's structure and ground state.", "r²SCAN puts the magnetic metals Cr, Fe and Co too low in energy beside many of their compounds, so one that has been made can seem unstable, most of all where that element is among its competing phases.", "r²SCAN can give a metal moments that are too large, or that the real one lacks, and can choose the wrong order."], "caution": "The crystal's structure or ground state is in some doubt; see the notes after the results.", "values": {"unscreened_plasma_energy_of_free_electrons_eV": 5.27, "least_unscreened_plasma_energy_over_polarisations_eV": 5.03, "polarisation_of_plasmon_and_onset": "none, as they are those of the mean ε", "lowest_plasmon_eV": null, "interband_onset_eV": null, "reflectance_percent": {"450 nm": 64, "550 nm": 66, "633 nm": 66, "650 nm": 67}, "permittivity_at_633_nm": {"ε1": -9.4, "ε2": 30}, "interband_ε2": {"0.5 eV": 43, "0.75 eV": 38, "1 eV": 37, "1.25 eV": 40, "1.5 eV": 39, "2 eV": 30, "3 eV": 15, "5 eV": 5.5}, "plasmonic_quality_−ε1/ε2_at_633_nm": 0.31, "colour_CIELAB": {"L*": 85, "a*": 0, "b*": 1, "C*": 1}, "sunlight_absorbed_by_an_opaque_piece_percent": 33, "daylight_through_a_10_nm_film_percent": 15, "width_of_hyperbolic_range_eV": 0.0, "absorption_of_a_small_sphere_in_water_um2_per_um3": {"400 to 700 nm": 12, "700 to 1350 nm": 3.6}, "mean_interband_ε2_from_800_to_2500_nm": 38}, "structure": {"cell": {"a": 3.989, "b": 11.558, "c": 3.664}, "sites": [["Fe", "4i", 0, 0.3408, 0], ["Rh", "2c", 0.5, 0, 0.5], ["Pd", "2a", 0, 0, 0], ["Pd", "4j", 0, 0.1714, 0.5]], "relaxed_in": "r²SCAN", "starting_structure": "a calculated one from the Alexandria database"}, "ground_state": {"method": "r²SCAN", "program": "dft", "energy_above_hull_meV_per_atom": 65, "magnetic_order": "ferromagnetic"}, "notes_on_the_results": {"notes": ["The free electrons' plasma energy is 5.27 eV (5.6 along a, 5.0 along b and 5.2 along c). The mean ε₁ first rises through zero at 1.14 eV, but with an ε₂ of 41 that is too damped to count as a plasmon. The mean ε has no plasmon up to 24 eV.", "The mean ε₂ of the transitions between bands is already over 1 at 0.3 eV, the lowest energy that is looked at, so no onset is given.", "The absorption of a small sphere of it in water has no strong, clear peak between 0.5 and 5 eV, but rises to 96 μm² per μm³ by 5 eV. The sphere's plasmon needs ε₁ near −3.5 and a small ε₂.", "From 0.85 eV to 1.46 eV, ε₁ is negative for one polarisation and positive for another, and that is the widest of several such stretches. But to count as hyperbolic it has to be larger in size than ε₂ in both, and no such range is 0.05 eV wide. Within that stretch it comes nearest at 1.32 eV, where ε is −1.6 + 37i along a, −4.4 + 44i along b and 3.4 + 42i along c.", "The remaining notes are on the crystal's structure and ground state.", "The ground state leaves out spin–orbit coupling, which is strong on Rh, and can change or remove the moments, and with them the order and any gap."]}, "run_times": {"this_property": ["r²SCAN single point with independent-particle optics (6 atoms, 1,080 k-points, 540-point k-mesh for the optics, 115 bands, k·p interpolation between the k-points, spin-polarised): 4.8 min on 4 vCPUs (Intel Xeon)."]}}